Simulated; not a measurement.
{"formula": "Nb2AuGa3", "space_group": "P6_3/mmc", "property": "plasma frequency and Fermi velocity", "method": {"name": "r²SCAN", "program": "The DFT code and BoltzTraP2 26.3.1", "known_error": "In our tests on 28 metals, its plasma frequencies missed the measured ones by 13% in the median and were mostly too high, most of all in the magnets Fe and FeSn, at 1.7 and 2.6 times the measured."}, "notes": ["BoltzTraP2 interpolated the bands from 585 irreducible k-points. The sums over the Fermi surface are at 300 K, without spin–orbit coupling. The plasma frequency is Drude's, unscreened. All electrons are taken to have one mean free path λ, which isn't calculated. Correlations that make electrons heavier are left out."], "structure": {"cell": {"a": 5.189, "c": 8.18}, "sites": [["Nb", "4f", "1/3", "2/3", 0.0749], ["Au", "2a", 0, 0, 0], ["Ga", "6h", 0.8251, 0.6502, 0.25]], "relaxed_in": "r²SCAN", "starting_structure": "a calculated one from the Alexandria database"}, "values": {"plasma_frequency_eV": 2.68, "rms_fermi_velocity_1e5_m_per_s": 4.3, "resistivity_times_mean_free_path_1e-16_ohm_m2": 30.5, "lowest_plasma_frequency_eV": 2.09, "highest_plasma_frequency_eV": 3.57, "resistivity_times_mean_free_path_along_best_axis_1e-16_ohm_m2": 17.6, "resistivity_times_mean_free_path_along_worst_axis_1e-16_ohm_m2": 48.4}, "ground_state": {"method": "r²SCAN", "program": "dft", "energy_above_hull_meV_per_atom": 25, "magnetic_order": "none"}, "notes_on_the_results": {"notes": ["The plasma frequency is 2.09 eV in the ab plane and 3.57 along c, with a root mean square of 2.68. On their own k-mesh, these sums have 0.24 states per eV and atom at the Fermi level.", "The resistivity times λ is 48.4 × 10⁻¹⁶ Ω m² in the ab plane and 17.6 along c, with a harmonic mean of 30.5."]}, "run_times": {"this_property": ["r²SCAN single point with band energies (12 atoms, 320 k-points, bands at 48 k-points): 20 s on 4 vCPUs (Intel Xeon).", "r²SCAN single point with band energies, 6 runs (12 atoms, 320 k-points): from 7 s (bands at 105 k-points) to 18 s (bands at 320 k-points) on 16 vCPUs (AMD EPYC), summing to 84 s.", "BoltzTraP2, band interpolation and Boltzmann transport, 4 runs (12 atoms): from 3 s (5 bands, 105 irreducible k-points) to 6 s (4 bands, 48 irreducible k-points) on 4 vCPUs (Intel Xeon), summing to 18 s.", "Together these used 25 vCPU-minutes."]}}